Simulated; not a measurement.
{"formula": "CuNi2Fe3(PO4)6", "space_group": "R3", "property": "relaxed structure and formation energy", "method": {"name": "r²SCAN+U (U = 3 eV on Cu, 2.4 eV on Ni and 2.5 eV on Fe)", "program": "dft", "known_error": "On oxides, oxysalts and halides of mono- and divalent Cu in our tests, each left out of the fit of its elements' energies, it missed measured formation enthalpies by 0.02 eV per atom on average. Its competing phases and elements may have used any of our builds. Put on one zero, their energies agreed within 0.13 meV per atom in nine of ten, but about one magnetic run in fifty ended in another state."}, "notes": ["A learned potential took the relaxation's first steps, and DFT finished it. No distortion of lower symmetry was looked for, except any that an order of spins or orbitals brings, so the crystal may be unstable against one.", "The hull is built from a list of measured and predicted phases of these elements, in the same method. Most of those were relaxed by a learned potential and then loosely by DFT, which in a few left the potential's cell as it was.", "The energies of the metals with a U, and of O₂, F₂ and Cl₂, each have a shift that is fitted to measured formation enthalpies.", "The states at the Fermi level are averaged over about 0.1 eV.", "A label such as Ni1 counts that element's sites, in the structure's order.", "The formation energy is relative to Cu's fitted energy, Ni's fitted energy, Fe's fitted energy, black P (measured enthalpies usually start from red P or else from white P, which lies higher) and O₂'s fitted energy.", "r²SCAN+U can choose the wrong magnetic order, or give one to a crystal that really has none."], "caution": "Some of these results are doubtful; see the notes after them.", "values": {"formation_energy_eV_per_atom": -1.935, "energy_above_hull_meV_per_atom": 102, "band_gap_eV": 0.0, "states_at_fermi_level_per_eV_per_atom": 0.37, "unenhanced_sommerfeld_coefficient_mJ_per_K2_per_mol_of_atoms": 0.88, "density_g_per_cm3": 3.59, "volume_Å3_per_atom": 11.81, "magnetic_order": "ferrimagnetic", "kind_of_order_is_decided_in_this_method": true, "net_moment_μB_per_formula_unit": 15.14, "dimensions_of_bonding": 3, "is_polar": true, "nearest_neighbours_Å": {"P–O": 1.51, "Fe–O": 1.9, "Cu–O": 1.93, "Ni–O": 2.1}, "neighbours": {"Cu": "6 O (3 at 1.93 and 3 at 2.00 Å) [CuO₆ octahedron, angles 79 to 99°]", "Ni1 and Ni2": "6 O at 2.10 to 2.12 Å", "Fe1, Fe2 and Fe3": "6 O at 1.90 to 2.05 Å [FeO₆ octahedron, angles 77 to 100°]", "P1 and P2": "4 O at 1.51 to 1.55 Å", "O1": "1 P at 1.51 Å and 1 Cu at 1.93 Å (P–O–Cu 151°)", "O2, O5 and O6": "1 P at 1.52 Å and 1 Fe at 1.90 to 1.91 Å (P–O–Fe 152°)", "O3, O7 and O8": "1 P at 1.55 Å, 1 Fe at 2.04 to 2.05 Å and 1 Ni at 2.10 to 2.12 Å", "O4": "1 P at 1.55 Å, 1 Cu at 2.00 Å and 1 Ni at 2.10 Å"}, "shortest_distances_of_other_pairs_Å": {"Cu–Ni": 2.86, "Ni–Fe": 2.91}, "lowest_mixture_of_other_formulas": [{"formula": "Ni3Fe4(PO4)6", "space_group": "P-1", "share_of_atoms": 0.514, "formation_energy_eV_per_atom": -2.129, "structure_is_from": "the Materials Project"}, {"formula": "CuFe2(P2O7)2", "space_group": "P2_1/c", "share_of_atoms": 0.292, "formation_energy_eV_per_atom": -2.174, "structure_is_from": "the Materials Project"}, {"formula": "CuNiP2O7", "space_group": "P-1", "share_of_atoms": 0.153, "formation_energy_eV_per_atom": -2.016, "structure_is_by_analogy": true}, {"formula": "O2", "share_of_atoms": 0.042}], "energy_above_that_mixture_meV_per_atom": 102}, "structure": {"cell": {"a": 8.515, "c": 20.308}, "sites": [["Cu", "3a", 0, 0, 0.0035], ["Ni", "3a", 0, 0, 0.1444], ["Ni", "3a", 0, 0, 0.6446], ["Fe", "3a", 0, 0, 0.2878], ["Fe", "3a", 0, 0, 0.5002], ["Fe", "3a", 0, 0, 0.7883], ["P", "9b", 0.0369, 0.6674, 0.0604], ["P", "9b", 0.0391, 0.3719, 0.562], ["O", "9b", 0.0063, 0.2023, 0.9583], ["O", "9b", 0.0101, 0.8083, 0.4556], ["O", "9b", 0.0176, 0.1809, 0.5705], ["O", "9b", 0.0199, 0.8384, 0.0706], ["O", "9b", 0.138, 0.6712, 0.9984], ["O", "9b", 0.1433, 0.4661, 0.5001], ["O", "9b", 0.1663, 0.6781, 0.385], ["O", "9b", 0.1676, 0.4847, 0.8853]], "relaxed_in": "r²SCAN+U (U = 3 eV on Cu, 2.4 eV on Ni and 2.5 eV on Fe)", "before_relaxation": {"source": "a calculated one from the Alexandria database", "space_group": "R3", "cell": {"a": 8.608, "c": 20.693}, "sites": [["Cu", "3a", 0, 0, 0], ["Ni", "3a", 0, 0, 0.1437], ["Ni", "3a", 0, 0, 0.6447], ["Fe", "3a", 0, 0, 0.2878], ["Fe", "3a", 0, 0, 0.5001], ["Fe", "3a", 0, 0, 0.7883], ["P", "9b", 0.0371, 0.6676, 0.06], ["P", "9b", 0.0393, 0.3718, 0.562], ["O", "9b", 0.0032, 0.2046, 0.9591], ["O", "9b", 0.0073, 0.8059, 0.4546], ["O", "9b", 0.0103, 0.1779, 0.5701], ["O", "9b", 0.0183, 0.8379, 0.0703], ["O", "9b", 0.1399, 0.676, 0.9991], ["O", "9b", 0.147, 0.4669, 0.5022], ["O", "9b", 0.165, 0.677, 0.3853], ["O", "9b", 0.1674, 0.4843, 0.8854]]}}, "notes_on_the_results": {"notes": ["Through its 6 O, Cu shares a face with 1 Ni, and corners with 6 P. Through its 6 O, Ni1 shares faces with 1 Cu and 1 Fe, and corners with 6 P. Through its 6 O, Ni2 shares faces with 2 Fe, and corners with 6 P. Through its 6 O, each Fe shares a face with 1 Ni, and corners with 6 P. Through its 4 O, each P shares corners with 1 Cu, 2 Ni and 3 Fe.", "No other structure of this formula was found to lie lower.", "Occupations of the d shells' natural orbitals, out of 1 for each spin, with U = 3 eV on Cu and 2.5 eV on Fe and 2.4 eV on Ni: Cu, majority 0.99 × 5 and minority 1.00, 0.99 × 2, 0.50 × 2; Ni1, majority 1.00 × 3, 0.99 × 2 and minority 1.00 × 2, 0.99, 0.11 × 2; Ni2, majority 1.00 × 3, 0.98 × 2 and minority 1.00 × 2, 0.99, 0.11 × 2; Fe1, majority 1.00, 0.99 × 2, 0.96 × 2 and minority 0.23 × 2, 0.12 × 2, 0.08. Other sites are left out.", "The electrons with a U may settle in several states, and this is the lowest that a search found in this cell.", "Its Fermi level lies about 0.2 eV below a gap of about 1.0 eV, with 2 holes between them for every 36 atoms.", "The crystal comes out as a metal with its U, which suits insulators: a U favours moments, and an order of charges or orbitals that would open a gap can be missed."]}, "run_times": {"relaxation_and_ground_state": ["The learned potential PET-OMat, first guess at the structure, which DFT may not use (36 atoms): 11 s on 4 vCPUs (Intel Xeon).", "r²SCAN+U single point, 69 runs (spin-polarised): from 11 s (36 atoms, 3×3×3 k-mesh, light settings) to 2.5 min (72 atoms, 108 k-points) on 16 vCPUs (AMD EPYC), summing to 44 min.", "r²SCAN+U single point, 6 runs (36 atoms, 16 k-points, spin-polarised, light settings): 19 to 53 s each on 4 vCPUs (AMD EPYC), summing to 3.9 min.", "r²SCAN+U search for the lowest filling of the orbitals, 2 runs (36 atoms, 9 k-points, spin-polarised, light settings): 51 s to 13 min each on 4 vCPUs (AMD EPYC).", "r²SCAN+U relaxation, 14 runs (spin-polarised): from 68 s (36 atoms, 98 k-points, 7 steps) to 5.5 min (36 atoms, 6×6×6 k-mesh, 5 steps) on 16 vCPUs (AMD EPYC), summing to 35 min.", "r²SCAN+U single point (36 atoms, 50 k-points, light settings): 55 s on 16 vCPUs (AMD EPYC).", "r²SCAN+U single point with band energies, 2 runs (36 atoms, 6×6×6 k-mesh, spin-polarised): 70 s (bands at 3 k-points) and 2.3 min (bands at 90 k-points) on 16 vCPUs (AMD EPYC).", "Together these used 23 vCPU-hours."]}}